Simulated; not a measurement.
{"formula": "Cs2AgSbCl6", "space_group": "Fm-3m", "property": "Bader charges", "method": {"name": "r²SCAN+rVV10, with Bader's analysis of the density", "program": "our DFT code", "known_error": "In our tests on over 100 crystals, our DFT code's and VASP's mean charges of an element differed by 0.01 e in the median, and by about 0.3 e at most, in perchlorates, where our DFT code's match a calculation with all the electrons."}, "notes": ["A Bader charge is not an oxidation state: in a salt it's usually smaller, and in an alloy it also counts how the atoms share the space.", "Our own script averages the atoms' charges, and gives any maximum of the density on a bond between two like atoms of a non-metal or metalloid to those atoms.", "The values leave out spin–orbit coupling.", "The remaining notes are on the crystal's structure and ground state.", "r²SCAN+rVV10 puts Cu's and Ag's filled d levels too high, so such a compound's gap is typically 1 to 2 eV too narrow, and can close."], "structure": {"cell": {"a": 10.616}, "sites": [["Cs", "8c", 0.25, 0.25, 0.25], ["Ag", "4a", 0, 0, 0], ["Sb", "4b", 0.5, 0.5, 0.5], ["Cl", "24e", 0.2512, 0, 0]], "relaxed_in": "r²SCAN+rVV10", "starting_structure": "a measured one from the Crystallography Open Database"}, "values": {"mean_charges_e": {"Cs": 0.89, "Ag": 0.65, "Sb": 1.66, "Cl": -0.68}, "mean_basin_volumes_Å3": {"Cs": 38.3, "Ag": 18.1, "Sb": 18.1, "Cl": 31.0}}, "ground_state": {"method": "r²SCAN+rVV10", "program": "our DFT code", "energy_above_hull_meV_per_atom": 0, "magnetic_order": "none"}, "run_times": {"this_property": ["Our DFT code, r²SCAN+rVV10 single point with Bader charges (10 atoms, 5×5×5 k-mesh): 13 s on 4 vCPUs (AMD EPYC)."]}}